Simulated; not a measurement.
{"material": "amorphous Ni₇₈Hf₂₂", "nominal_atomic_percent": {"Hf": 22.0, "Ni": 78.0}, "how_its_cells_were_made": "The learned potential PET-MAD-S 1.6 cooled 6 melts of about 100 atoms (starting temperature 1800 to 2000 K) at 15 to 44 K/ps, with its pressure corrected to DFT's, to 45% of their starting temperature, and then to 300 K in a few ps. VASP, in r²SCAN at one k-point, with collinear spin from a ferromagnetic start, then relaxed each glass's atoms and volume at 0 K. So fast a quench leaves more disorder than a real glass has, and the composition may really crystallise or unmix.", "cell": "Number 1 of 5. One cell's values scatter about the glass's.", "atoms_in_the_cell": {"Hf": 22, "Ni": 78}, "structure": {"method": "A learned potential's quench, relaxed in r²SCAN by VASP.", "cubic_cell_side_angstrom": 10.813, "positions_angstrom": {"Hf": [[2.36, 6.46, 10.13], [6.79, 0.07, 3.08], [6.13, 4.53, 4.57], [2.96, 1.46, 5.61], [10.25, 5.54, 7.03], [9.26, 10.14, 9.49], [0.92, 8.48, 3.03], [4.05, 3.37, 2.16], [1.0, 9.72, 7.34], [7.9, 4.77, 9.33], [6.59, 1.36, 10.8], [1.43, 5.21, 2.15], [3.59, 3.64, 7.8], [0.37, 0.91, 3.25], [9.67, 3.07, 5.01], [5.46, 7.66, 2.32], [5.72, 7.23, 8.61], [10.72, 3.63, 10.45], [8.74, 8.31, 5.16], [3.66, 10.71, 10.21], [8.57, 8.08, 1.28], [6.26, 0.09, 6.18]], "Ni": [[8.78, 1.67, 2.66], [5.75, 5.07, 7.22], [4.44, 8.14, 10.78], [1.26, 3.34, 6.35], [8.7, 5.6, 5.04], [10.71, 9.89, 5.05], [0.15, 1.21, 6.2], [10.01, 3.26, 7.77], [2.05, 8.82, 0.41], [1.2, 7.08, 7.92], [4.09, 5.63, 3.26], [3.56, 10.2, 6.91], [4.7, 0.97, 1.7], [10.69, 1.26, 8.63], [7.3, 2.24, 4.64], [7.62, 6.73, 3.28], [9.22, 10.38, 6.95], [4.26, 6.21, 5.58], [6.15, 3.87, 0.23], [8.31, 4.28, 3.02], [5.6, 2.67, 6.34], [0.22, 7.12, 0.92], [6.55, 2.69, 2.35], [0.32, 5.05, 4.6], [3.82, 8.14, 4.14], [1.82, 0.27, 1.2], [0.23, 8.33, 9.7], [2.9, 1.02, 3.15], [1.64, 2.6, 1.54], [4.62, 1.2, 8.07], [10.43, 6.01, 9.61], [7.08, 0.39, 8.52], [8.5, 7.36, 9.55], [1.11, 10.5, 9.83], [8.28, 1.76, 6.98], [5.23, 9.7, 8.52], [1.57, 3.12, 3.92], [6.33, 5.15, 2.1], [2.94, 7.29, 1.92], [4.34, 5.63, 0.84], [9.76, 8.08, 7.65], [6.31, 8.78, 4.45], [3.51, 6.3, 7.85], [6.27, 2.91, 8.6], [2.67, 4.08, 10.71], [5.0, 8.46, 6.39], [1.84, 1.95, 10.11], [4.53, 10.38, 4.34], [1.33, 4.5, 8.53], [10.66, 9.67, 0.97], [0.41, 7.47, 5.51], [9.36, 9.88, 3.04], [2.98, 8.61, 8.75], [6.99, 9.15, 10.07], [2.24, 9.93, 4.72], [9.98, 6.49, 3.13], [2.15, 1.22, 7.95], [4.31, 2.49, 10.19], [3.53, 3.95, 5.08], [7.82, 4.04, 6.75], [6.59, 6.59, 0.15], [10.32, 1.29, 0.56], [10.39, 3.49, 2.38], [8.43, 3.17, 0.82], [4.87, 4.97, 9.49], [7.94, 6.47, 7.32], [7.45, 8.88, 7.61], [9.11, 5.48, 0.96], [5.01, 1.95, 4.11], [8.35, 10.65, 1.01], [2.66, 7.99, 6.27], [8.83, 0.5, 4.87], [5.85, 9.82, 1.03], [2.0, 5.54, 6.27], [3.59, 9.67, 2.14], [6.55, 6.78, 5.59], [2.18, 6.5, 4.19], [8.61, 2.13, 9.41]]}}, "density": {"method": "The volume that VASP's r²SCAN gave after the learned potential's quench.", "known_error": "Against 31 measured amorphous metals it was 3% high on average, and its root-mean-square error in a change was 9%.", "g_per_cm3": 11.2}}